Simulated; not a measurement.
{"material": "amorphous Si₉₅Zr₅ oxynitride with 40% N", "nominal_atomic_percent": {"N": 25.0, "O": 37.5, "Si": 35.63, "Zr": 1.88}, "how_its_cells_were_made": "The learned potential PET-MAD-S 1.6 cooled 6 melts of about 104 atoms (starting temperature 3800 to 4100 K) at 84 to 90 K/ps, with its pressure corrected to DFT's, to 45% of their starting temperature, and then to 300 K in a few ps. VASP, in r²SCAN+rVV10 without spin, then relaxed each glass's atoms and volume at 0 K. Springs kept the hot anions from pairing. So fast a quench leaves more disorder than a real glass has, and the composition may really crystallise or unmix.", "cell": "Number 3 of 6. One cell's values scatter about the glass's.", "atoms_in_the_cell": {"N": 26, "O": 39, "Si": 37, "Zr": 2}, "structure": {"method": "A learned potential's quench, last relaxed in r²SCAN+rVV10 by our DFT code.", "cubic_cell_side_angstrom": 11.399, "positions_angstrom": {"N": [[10.95, 10.65, 7.19], [5.84, 10.27, 4.48], [4.59, 9.63, 6.98], [11.12, 1.31, 0.0], [5.98, 1.12, 0.67], [1.77, 2.73, 10.71], [7.7, 7.93, 9.16], [6.88, 8.14, 6.21], [2.75, 2.82, 7.98], [9.2, 1.56, 7.42], [0.68, 1.16, 8.93], [1.85, 7.19, 4.88], [6.29, 5.6, 9.7], [4.35, 7.8, 4.83], [4.65, 3.22, 10.32], [6.16, 1.16, 9.17], [1.36, 5.27, 7.81], [10.7, 3.53, 9.29], [6.66, 3.43, 2.25], [2.25, 11.35, 7.5], [9.42, 8.27, 7.49], [0.99, 10.1, 9.86], [10.12, 4.16, 7.02], [9.4, 0.7, 5.11], [2.97, 7.36, 7.44], [2.06, 8.81, 2.89]], "O": [[7.61, 0.93, 3.01], [6.71, 1.08, 5.79], [8.97, 5.88, 9.78], [7.82, 3.99, 11.23], [8.11, 3.2, 5.54], [2.47, 10.67, 1.0], [3.87, 5.09, 8.72], [1.49, 7.45, 9.71], [4.09, 5.78, 11.23], [10.34, 8.23, 10.17], [9.28, 2.72, 1.48], [10.77, 8.87, 5.1], [6.92, 10.32, 10.49], [6.22, 6.03, 4.53], [9.81, 4.79, 4.36], [10.74, 6.57, 2.68], [7.99, 3.64, 8.7], [8.59, 7.02, 4.1], [0.67, 8.3, 7.34], [4.62, 6.54, 2.28], [6.66, 10.16, 1.66], [3.67, 1.03, 10.22], [5.21, 1.36, 3.45], [3.53, 8.27, 0.64], [0.86, 8.56, 0.62], [6.0, 7.54, 0.13], [6.45, 8.17, 3.17], [5.04, 8.05, 9.21], [2.65, 9.93, 5.21], [4.17, 0.6, 5.74], [10.17, 0.41, 2.45], [3.4, 5.08, 6.12], [0.47, 1.69, 6.36], [8.46, 10.0, 3.56], [7.35, 10.29, 7.83], [10.87, 6.42, 8.5], [8.6, 0.32, 0.41], [8.13, 5.7, 6.29], [8.61, 5.26, 1.98]], "Si": [[3.35, 10.78, 6.4], [2.87, 4.5, 7.61], [6.32, 1.85, 2.32], [5.51, 0.56, 4.82], [8.21, 1.65, 5.96], [2.28, 9.09, 1.27], [0.77, 10.9, 8.4], [5.53, 9.04, 5.63], [2.8, 8.58, 4.35], [5.32, 1.64, 10.55], [9.08, 4.48, 5.76], [9.81, 1.24, 1.05], [3.13, 2.6, 9.77], [7.8, 8.69, 7.64], [5.4, 7.02, 3.58], [9.38, 5.87, 3.22], [7.8, 4.78, 9.86], [7.07, 11.2, 0.49], [9.44, 7.34, 9.09], [0.21, 2.39, 10.16], [3.08, 6.65, 5.87], [8.98, 0.18, 3.53], [0.51, 8.57, 10.42], [1.23, 6.99, 8.17], [4.56, 7.03, 0.71], [10.74, 9.0, 6.72], [10.47, 0.75, 6.49], [1.64, 1.58, 7.54], [4.14, 8.34, 7.97], [6.83, 11.12, 9.1], [6.9, 9.73, 3.18], [4.79, 4.88, 10.05], [11.16, 4.81, 8.18], [8.03, 3.81, 1.44], [9.42, 3.07, 8.18], [7.49, 6.77, 5.28], [6.37, 7.3, 9.95]], "Zr": [[1.66, 0.42, 11.05], [0.31, 7.9, 3.68]]}}, "density": {"method": "The volume that VASP's r²SCAN+rVV10 gave after the learned potential's quench.", "known_error": "It was 4% from the measured density (root mean square) in 45 oxide glasses and dense films.", "g_per_cm3": 2.48}, "thermal_conductivity": {"method": "Calculated by the harmonic theory of Allen and Feldman, in r²SCAN+rVV10 without spin, by our plane-wave PAW DFT code. That relaxed the cell's atoms again at its volume, to 0.003 eV/Å, and found its force constants by perturbation theory, at 500 eV and Γ. They were interpolated to 4×4×4 wavevectors, with the long-ranged forces of the Born charges. A mode's diffusivity sums its couplings to the others by the heat flux, and we gave that sum's delta function a Gaussian's standard deviation of 1.6 meV, which is four spacings of the lower half of the modes. The modes have Bose–Einstein statistics, and the structure is frozen at every temperature. Anharmonicity, the long free paths of sound waves, any electrons' heat and a film's interfaces are left out.", "known_error": "It usually reads low, and it failed its check on films. For about 55 bulk oxide glasses at room temperature, it gave a median 0.8 of the measured value, and 0.65 to 1.1 for eight in ten. About a quarter of those were measured as diffusivities, which we multiplied by our own heat capacities. For 19 oxide and nitride films the median was 0.8 too, but that range was 0.5 to 1.6, and it predicted the changes between one laboratory's films no better than assuming none. In–Zn and In–Ga–Zn oxides read 0.45 to 0.75, and no oxide of Hf or Zr could be checked. Other temperatures are nearly unchecked, and the cold values can be much lower still, as Si₃N₄'s was at 100 K.", "at_300_k_w_per_m_k": 0.86, "along_x_y_and_z_at_300_k_w_per_m_k": [0.836, 0.875, 0.868], "by_temperature_w_per_m_k": {"100 K": 0.368, "150 K": 0.548, "200 K": 0.682, "250 K": 0.783, "300 K": 0.86, "400 K": 0.966, "500 K": 1.03, "600 K": 1.07}}, "dielectric_response": {"method": "Perturbation theory in r²SCAN+rVV10 by our DFT code, on a shifted 2×2×2 mesh, with the ions' part from the harmonic modes at Γ. One soft mode can dominate that part in a cell.", "known_error": "These weren't themselves checked against measurements. In 356 oxide cells both constants were a median 2% above those of a method in VASP, whose static constant erred by about 25% against measured oxides. That one was 1.6 to 1.8 times too high for five of nine films with much La or Zr, and only 0.4 to 0.6 of the four highest measured constants, those of Nb₂O₅, SrTa₂O₆, LaLuO₃ and a bismuth borate.", "electronic_dielectric_constant": 2.75, "static_dielectric_constant": 5.32, "mean_born_charges_e": {"N": -2.09, "O": -1.79, "Si": 3.15, "Zr": 3.94}}, "run_times": ["r²SCAN+rVV10 relaxation, perturbation theory with a field and Allen–Feldman sums in our DFT code (104 atoms): 481 s on 16 vCPUs (AMD EPYC)."]}